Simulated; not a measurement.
{"title": "Later ligand exchange, on amorphous SiO₂ with 4.1 OH per nm²: first SiHCl₃ binds at O–H and loses Cl as HCl; then the grafted group loses Cl as HCl to another O–H; and in this step the grafted group loses Cl as HCl to another O–H", "sort": "later ligand exchange", "process": "Steps of this sort occur in a precursor's half-cycle of atomic layer deposition. These molecules and this surface are one of many combinations that were calculated for comparison, and need not be a working process.", "equation": "O–H* + (O)₂SiHCl* → (O)₃SiH* + HCl", "notation": "A star marks what is bound to the surface. The atoms before a grafted atom count the surface's hydrogens that its ligands have taken, and it may be bonded to more.", "surface": "amorphous SiO₂ with 4.1 OH per nm², carrying the product of O–H* + SiHCl₃ → O–SiHCl₂* + HCl, and then of O–H* + O–SiHCl₂* → (O)₂SiHCl* + HCl. Its Si atom is bonded to two O of the face's own", "molecules": ["SiHCl₃, trichlorosilane (TCS)", "HCl, hydrogen chloride"], "series": [{"series": "on several surfaces: first SiHCl₃ binds at X–H and loses Cl as HCl; then the grafted group loses Cl as HCl to another X–H; and in this step the grafted group loses Cl as HCl to another X–H", "what_changes": "the surface", "here": "amorphous SiO₂ with 4.1 OH per nm²"}, {"series": "on amorphous SiO₂ with 4.1 OH per nm²: first SiHL₃ binds at O–H and loses L as HL; then the grafted group loses L as HL to another O–H; and in this step the grafted group loses L as HL to another O–H", "what_changes": "the ligand L", "here": "Cl"}, {"series": "on amorphous SiO₂ with 4.1 OH per nm²: first a precursor of Si binds at O–H and loses Cl as HCl; then the grafted group loses Cl as HCl to another O–H; and in this step the grafted group loses Cl as HCl to another O–H", "what_changes": "the rest of the precursor", "here": "SiHCl₃"}, {"series": "on amorphous SiO₂ with 4.1 OH per nm²: SiHCl₃ loses one Cl after another, the first as it arrives from the gas", "what_changes": "the number of ligands already lost", "here": 2}], "method": {"slab": "The slab was cut from a glass that the learned potential PET-MAD-S 1.6 quenched from the melt, and that r²SCAN+rVV10 relaxed to zero stress. Its lower part is held, and the cut bonds there are capped with H or OH. That potential chose which silanols to condense, and annealed the top, and r²SCAN+rVV10 then chose among several forms. This is one patch of 1.5 nm² of one glass, whose sites differ from each other and from other patches'. It has strained small rings, and hollows about 5 Å deep. The first exchange was kept to silanols with another Si's within 3.2 Å, so that a second is in reach. For this record DFT relaxed all but the 34 held atoms of the slab's 102 (Si₃₀H₁₁O₆₀Cl), in a periodic cell of 12.05 by 12.04 Å at 91° (1.45 nm²) that is 25 Å high.", "dft": "Plane-wave PAW DFT in our DFT code, with a cutoff of 540 eV (around which the plane waves fade out), the Γ point alone, Gaussian smearing of 0.01 eV and a dipole correction. Each gas is one molecule in a box, at the same cutoff. Structures were converged on r²SCAN+rVV10's own forces, to 0.03 eV/Å unless a doubt says otherwise, by our optimiser, in which a learned potential only chooses the next point. Each energy is then a single point with a search for lower electronic states, magnetic ones included. The values in HSE06-D3(BJ), rev-vdW-DF2, RPBE and ωB97M-V are such single points on r²SCAN+rVV10's structures, and not those methods' own minima or saddles. RPBE has no dispersion term, so can put a state that dispersion binds, as it does a large adsorbed molecule, far too high.", "search": "Paths were searched with the potential PET-MAD (PET-MAD-S 1.6, learned from r²SCAN without spin), with D3(BJ) added. From 3 choices of reacting atoms it relaxed 224 poses with the bonds half made, tried to climb from 32 of them to saddles, and drove the bonds from 20 other starts, and found 52 paths, repeats included. A second learned potential made 150 further searches for saddles. 6 of the lowest paths were then tried in DFT. The record gives one that runs downhill from the gas if there is one, and otherwise the lowest, preferring those without side reactions. Each saddle has a negative curvature in DFT, and was followed down on both sides. A lower path, or another reaction altogether, may exist.", "clusters": "A value “on a cluster” is the slab's in ωB97M-V, plus the named method's less ωB97M-V's on H7ClO3Si2, which is cut from each structure around the reacting atoms, with H on its 5 cut bonds. A gas is its own cluster. Those runs are our DFT code's, all-electron and scalar-relativistic, with the functionals in x2c-TZVPPall with added diffuse functions, and with no counterpoise correction. CCSD(T) is on restricted Hartree–Fock orbitals, with a frozen core and frozen natural orbitals, in x2c-TZVPPall, and MP2 adds the step to x2c-QZVPPall with diffuse functions, without extrapolating. Whatever the cluster leaves out, such as most of a molecule's binding by dispersion, stays the hybrid's. As a test of the cut, the change from r²SCAN+rVV10 to ωB97M-V in the barrier differs by 0.01 eV between cluster and slab, or 0% of that value.", "zero_point_terms": "They are harmonic, from the vibrations of 8 atoms at and around the reacting bonds, with all the others held. Each is for r²SCAN+rVV10's own states, and needn't suit a method whose value is between others.", "warnings": "The optimiser's points go through the program's interface for dynamics, which can warn of a trajectory's energy whenever the search jumps to an unrelated structure. A real change of electronic state at a given structure shows against its single point, and is then listed as a doubt."}, "known_errors": ["This sort of step missed our check against measurements. Against 4 measured apparent activation energies, of silanes with silica's OH and of water with Al–CH₃, with zero-point terms added, r²SCAN+rVV10 was off by 0.27 eV on average (31% of their mean size), and too low in 2. On the same structures the error was 0.26 eV (30%) in HSE06-D3(BJ), 0.28 eV (33%) in rev-vdW-DF2, 0.48 eV (56%) in RPBE. Of 5 differences over 0.3 eV between those cases, r²SCAN+rVV10 had the right sign in 3, and was off by 0.45 eV (55%) on average. One reference was measured in supercritical CO₂, and one is our slope through two measured rates. No barrier of a metal precursor, or on a nitride, was checked. As a rough test of energies, one molecule's ligand exchanges in r²SCAN+rVV10 released this share of a whole cycle's measured heat, which includes the film's condensation: 72% for Al₂O₃.", "In 97 random steps of this kind, searched with one potential, a second search with twice the tries found a path more than 0.1 eV lower, or one with no barrier, in 16, where barriers averaged 0.9 eV. Three slower ones hadn't ended, and neither search can find a mechanism that wasn't among its routes.", "On our structures, mostly of non-metals, VASP's single points repeated 133 of r²SCAN+rVV10's barriers to 0.008 eV on average (1% of their mean size), and 159 reaction energies to 0.012 eV (1%). A finer k-mesh moved such values by under 0.01 eV on average (under 1%), and by 0.17 eV at most.", "Energies are electronic ones, extrapolated to no smearing, with no zero-point, thermal or entropy terms and no spin–orbit coupling. They hold for this slab and coverage, and the slab's size wasn't varied for this case."], "doubts": ["Some of these results are doubtful; see the notes after them."], "reacting_bonds": {"site_and_mechanism": "at an OH bonded to one Si, with that group's own hydrogen", "bonds_to_form": ["H97–Cl102", "Si100–O98"], "bonds_to_break": ["O98–H97", "Si100–Cl102"]}, "outcome": "One saddle was found on the path.", "values": [{"quantity": "barrier", "definition": "The energy of the saddle less that of the surface before the step. The path itself starts 0.11 eV above the latter, and no barrier between those two was calculated.", "eV": {"r²SCAN+rVV10": 2.16, "CCSD(T) on a cluster": 2.31, "HSE06-D3(BJ)": 2.24, "rev-vdW-DF2": 2.02, "RPBE": 2.36, "ωB97M-V": 2.27}, "agreement": "The slab's 4 methods with dispersion span 0.25 eV, or 12% of r²SCAN+rVV10's value.", "zero_point_term_to_add_eV": {"r²SCAN+rVV10": -0.14}}, {"quantity": "reverse barrier", "definition": "The energy of the saddle less that of the path's end.", "eV": {"r²SCAN+rVV10": 0.41, "CCSD(T) on a cluster": 0.64, "HSE06-D3(BJ)": 0.45, "rev-vdW-DF2": 0.4, "RPBE": 0.51, "ωB97M-V": 0.55}, "agreement": "The slab's 4 methods with dispersion span 0.15 eV, or 37% of r²SCAN+rVV10's value.", "zero_point_term_to_add_eV": {"r²SCAN+rVV10": -0.06}}, {"quantity": "reaction energy", "definition": "The energy of the products apart less that of the surface before the step. It's negative where the step releases energy. The surface after was relaxed from this path's end, and may not be in its lowest form.", "eV": {"r²SCAN+rVV10": 1.98, "CCSD(T) on a cluster": 1.87, "HSE06-D3(BJ)": 2.02, "rev-vdW-DF2": 1.83, "RPBE": 1.85, "ωB97M-V": 1.92}, "agreement": "The slab's 4 methods with dispersion agree on the sign, and span 0.19 eV, or 10% of r²SCAN+rVV10's value. RPBE, without dispersion, has the same sign as r²SCAN+rVV10.", "zero_point_term_to_add_eV": {"r²SCAN+rVV10": -0.13}}, {"quantity": "reaction energy to the lowest product found", "definition": "The same equation's energy, to the lowest product of a separate search over sites and conformers, which a learned potential proposed and DFT relaxed. No path to that product was calculated. This case's series take this value. Its route or site, before it relaxed: at an OH bonded to one Si, with that group's own hydrogen. In it O92 is bonded to Si100 and Si71; Si100 is bonded to H101, O92, O99 and O96.", "eV": {"r²SCAN+rVV10": 1.16, "HSE06-D3(BJ)": 1.25, "rev-vdW-DF2": 1.06, "RPBE": 1.0, "ωB97M-V": 1.1}, "agreement": "The slab's 4 methods with dispersion agree on the sign, and span 0.19 eV, or 16% of r²SCAN+rVV10's value. RPBE, without dispersion, has the same sign as r²SCAN+rVV10."}, {"quantity": "reaction energy before anything leaves", "definition": "The energy of the path's end less that of the surface before the step.", "eV": {"r²SCAN+rVV10": 1.75, "CCSD(T) on a cluster": 1.68, "HSE06-D3(BJ)": 1.79, "rev-vdW-DF2": 1.62, "RPBE": 1.85, "ωB97M-V": 1.72}, "agreement": "The slab's 4 methods with dispersion agree on the sign, and span 0.17 eV, or 10% of r²SCAN+rVV10's value. RPBE, without dispersion, has the same sign as r²SCAN+rVV10.", "zero_point_term_to_add_eV": {"r²SCAN+rVV10": -0.08}}, {"quantity": "desorption energy of what leaves", "definition": "The energy of the products apart less that of the path's end. It includes the surface's relaxation afterwards, and no barrier to it was searched for.", "eV": {"r²SCAN+rVV10": 0.23, "CCSD(T) on a cluster": 0.19, "HSE06-D3(BJ)": 0.24, "rev-vdW-DF2": 0.21, "RPBE": 0.0, "ωB97M-V": 0.19}, "agreement": "The slab's 4 methods with dispersion agree on the sign, and span 0.05 eV, or 22% of r²SCAN+rVV10's value.", "zero_point_term_to_add_eV": {"r²SCAN+rVV10": -0.05}}], "rate_constants": {"about": "log₁₀ of rates in s⁻¹ over one saddle at one site, by harmonic transition-state theory. Each takes its method's energies, and r²SCAN+rVV10's quantum vibrations of the atoms that the zero-point terms cover, with those under 50 cm⁻¹ raised to that. The spread is that of the methods with dispersion. It isn't the whole error, since tunnelling, other paths, anharmonic motion and the other atoms' entropy are left out. None is given where a barrier is too low for the theory, or from a molecule that the method binds by under 3kT. They haven't been checked against measurements, and aren't rates of growth or etching.", "tables": [{"of": "From the surface before the step over the saddle.", "rates": [{"celsius": 100, "log10_per_second": {"r²SCAN+rVV10": -14.9, "CCSD(T) on a cluster": -17.0, "HSE06-D3(BJ)": -16.0, "rev-vdW-DF2": -13.0, "RPBE": -17.6, "ωB97M-V": -16.4}, "spread_in_decades": 4.0}, {"celsius": 200, "log10_per_second": {"r²SCAN+rVV10": -9.1, "CCSD(T) on a cluster": -10.8, "HSE06-D3(BJ)": -10.0, "rev-vdW-DF2": -7.7, "RPBE": -11.3, "ωB97M-V": -10.3}, "spread_in_decades": 3.1}, {"celsius": 300, "log10_per_second": {"r²SCAN+rVV10": -5.4, "CCSD(T) on a cluster": -6.7, "HSE06-D3(BJ)": -6.1, "rev-vdW-DF2": -4.2, "RPBE": -7.1, "ωB97M-V": -6.4}, "spread_in_decades": 2.5}, {"celsius": 400, "log10_per_second": {"r²SCAN+rVV10": -2.7, "CCSD(T) on a cluster": -3.9, "HSE06-D3(BJ)": -3.3, "rev-vdW-DF2": -1.7, "RPBE": -4.2, "ωB97M-V": -3.6}, "spread_in_decades": 2.2}]}, {"of": "Backwards from the path's end over the saddle. The molecule can desorb instead, so this doesn't rank gases by how readily they react.", "rates": [{"celsius": 100, "log10_per_second": {"r²SCAN+rVV10": 7.3, "CCSD(T) on a cluster": 4.2, "HSE06-D3(BJ)": 6.7, "rev-vdW-DF2": 7.4, "RPBE": null, "ωB97M-V": 5.4}, "spread_in_decades": 3.2}, {"celsius": 200, "log10_per_second": {"r²SCAN+rVV10": 8.3, "CCSD(T) on a cluster": 5.9, "HSE06-D3(BJ)": 7.8, "rev-vdW-DF2": 8.3, "RPBE": null, "ωB97M-V": 6.8}, "spread_in_decades": 2.4}, {"celsius": 300, "log10_per_second": {"r²SCAN+rVV10": 9.0, "CCSD(T) on a cluster": null, "HSE06-D3(BJ)": 8.6, "rev-vdW-DF2": 9.0, "RPBE": null, "ωB97M-V": null}}, {"celsius": 400, "log10_per_second": {"r²SCAN+rVV10": 9.4, "CCSD(T) on a cluster": null, "HSE06-D3(BJ)": 9.1, "rev-vdW-DF2": null, "RPBE": null, "ωB97M-V": null}}]}]}, "states": {"about": "All of these are r²SCAN+rVV10's, unless a key names another method. An atom's number is its place in the cell, and a bonded neighbour is any atom within about 1.3 times the sum of the covalent radii, which at a saddle can be a mere contact. Energies count from the surface before the step, with any arriving gas far away. An imaginary wavenumber is from DFT's curvature along a direction that the optimiser's model gave, so its size is a lower limit. Stiff vibrations are the harmonic ones above 1300 cm⁻¹, of the atoms around the reacting bonds alone. A slab's gap and edges are those of the whole thin slab at its k-points, surface states and underside included, so they aren't the material's own. Where a molecule has no bound empty level, its LUMO is a state of its box. The dipole is the whole cell's, and is positive where its positive end is on top.", "in_order": [{"state": "the surface before the step", "is": "a minimum", "energy_eV": 0.0, "lengths_Å": {"H97–Cl102": 3.5, "Si100–O98": 3.15, "O98–H97": 0.96, "Si100–Cl102": 2.02}, "stiff_vibrations_per_cm": [2344, 3770], "bonded_neighbours_Å": {"H97": "O98 0.96", "O98": "H97 0.96, Si74 1.61", "Si100": "H101 1.46, O99 1.62, O96 1.64, Cl102 2.02", "Cl102": "Si100 2.02"}, "bader_charges_e": {"H97": 0.64, "O98": -1.46, "Si100": 3.16, "Cl102": -0.78}, "gap_eV": {"r²SCAN+rVV10": 6.47, "HSE06-D3(BJ)": 7.59}, "band_edges_from_the_vacuum_eV": {"r²SCAN+rVV10": {"highest_filled": -8.55, "lowest_empty": -2.08}, "HSE06-D3(BJ)": {"highest_filled": -9.46, "lowest_empty": -1.88}}, "dipole_e_Å": -0.66}, {"state": "the path's start", "is": "a minimum", "energy_eV": 0.11, "lengths_Å": {"H97–Cl102": 3.6, "Si100–O98": 3.03, "O98–H97": 0.96, "Si100–Cl102": 2.03}}, {"state": "the saddle", "is": "a saddle", "energy_eV": 2.16, "lengths_Å": {"H97–Cl102": 1.42, "Si100–O98": 1.8, "O98–H97": 1.37, "Si100–Cl102": 2.71}, "angles_deg": {"O98–H97–Cl102": 142, "Si100–Cl102–H97": 58, "H97–O98–Si100": 92, "Cl102–Si100–O98": 68}, "imaginary_wavenumber_per_cm": 426, "stiff_vibrations_per_cm": [1551, 2372], "bonded_neighbours_Å": {"H97": "Cl102 1.42", "O98": "Si74 1.66, Si100 1.80", "Si100": "H101 1.46, O96 1.61, O99 1.68, O98 1.80, Cl102 2.71", "Cl102": "H97 1.42, Si100 2.71"}, "bader_charges_e": {"H97": 0.5, "O98": -1.59, "Si100": 3.16, "Cl102": -0.52}, "gap_eV": {"r²SCAN+rVV10": 6.02, "HSE06-D3(BJ)": 7.06}, "dipole_e_Å": -0.6}, {"state": "the path's end", "is": "a minimum", "energy_eV": 1.75, "lengths_Å": {"H97–Cl102": 1.29, "Si100–O98": 1.68, "O98–H97": 2.01, "Si100–Cl102": 3.79}, "stiff_vibrations_per_cm": [2408, 2798], "bonded_neighbours_Å": {"H97": "Cl102 1.29", "O98": "Si74 1.66, Si100 1.68", "Si100": "H101 1.45, O96 1.62, O99 1.68, O98 1.68", "Cl102": "H97 1.29"}, "bader_charges_e": {"H97": 0.34, "O98": -1.66, "Si100": 3.2, "Cl102": -0.33}, "gap_eV": {"r²SCAN+rVV10": 6.25, "HSE06-D3(BJ)": 7.27}, "dipole_e_Å": -0.61}, {"state": "the surface after the step", "is": "a minimum", "lengths_Å": {"Si100–O98": 1.66}, "stiff_vibrations_per_cm": [2395], "bonded_neighbours_Å": {"O98": "Si74 1.65, Si100 1.66", "Si100": "H101 1.46, O96 1.62, O98 1.66, O99 1.68"}, "bader_charges_e": {"O98": -1.67, "Si100": 3.2}, "gap_eV": {"r²SCAN+rVV10": 6.21, "HSE06-D3(BJ)": 7.19}, "band_edges_from_the_vacuum_eV": {"r²SCAN+rVV10": {"highest_filled": -8.23, "lowest_empty": -2.03}, "HSE06-D3(BJ)": {"highest_filled": -9.03, "lowest_empty": -1.84}}, "dipole_e_Å": -0.54}, {"state": "the leaving gas", "is": "a molecule of HCl", "lengths_Å": {"H97–Cl102": 1.28}, "stiff_vibrations_per_cm": [2972], "bonded_neighbours_Å": {"H97": "Cl102 1.28", "Cl102": "H97 1.28"}, "bader_charges_e": {"H97": 0.29, "Cl102": -0.29}, "homo_lumo_gap_eV": {"r²SCAN+rVV10": 7.78, "HSE06-D3(BJ)": 8.29}}]}, "structures": {"about": "Positions in Å of the reacting groups and the atoms that hold them, with the vacuum along +z. The slab is periodic in its plane, so two bonded atoms may be printed a cell apart. The minima and saddles are r²SCAN+rVV10's.", "the path's start": "Si74 7.42 1.80 14.88; O96 8.51 5.11 15.52; H97 7.11 2.31 17.02; O98 7.35 2.73 16.19; O99 11.09 5.41 15.85; Si100 9.80 4.52 16.29; H101 10.07 3.13 15.93; Cl102 9.56 4.61 18.30", "the saddle": "Si74 7.67 1.84 14.80; O96 8.18 5.40 15.66; H97 9.04 2.67 17.04; O98 8.30 2.90 15.90; O99 10.74 5.20 15.68; Si100 9.34 4.30 15.45; H101 9.60 3.83 14.09; Cl102 10.19 3.13 17.73", "the path's end": "Si74 7.77 1.84 14.79; O96 8.11 5.40 15.62; H97 9.41 2.57 17.59; O98 8.59 2.90 15.78; O99 10.69 5.08 15.63; Si100 9.25 4.33 15.21; H101 9.42 4.13 13.78; Cl102 10.47 2.52 18.32"}, "notes_on_the_results": {"doubts": ["The step draws O99 and O98, which are to hold Si100, from 4.7 to 3.0 Å apart. Its energies include any strain of that, and may be far lower at a closer pair."]}, "run_times": ["search for the lowest product with the learned potential PET-MAD and D3(BJ), 3 runs (102 to 106 atoms): 331 to 924 s each on 16 vCPUs (AMD EPYC).", "first guesses at the step's saddles with the learned potential PET-MAD and D3(BJ), 3 runs (102 to 106 atoms): 582 to 1,361 s each on 16 vCPUs (AMD EPYC).", "relaxations with a learned potential, and not DFT, 3 runs (100 to 104 atoms): 9 to 50 s each on one shared H100.", "checks of the proposed structures with the learned potential PET-MAD and D3(BJ), 4 runs (102 to 106 atoms): 42 to 139 s each on 8 vCPUs (AMD EPYC).", "r²SCAN+rVV10 relaxation in our DFT code, with the learned potential PET-MAD choosing the steps, 17 runs (100 to 104 atoms): 34 to 118 s each on 16 vCPUs (AMD EPYC, AMD EPYC 9755, Intel Xeon).", "r²SCAN+rVV10 single point in our DFT code, with a search for lower electronic states, 20 runs (100 to 104 atoms): 39 to 108 s each on 16 vCPUs (AMD EPYC, Intel Xeon).", "r²SCAN+rVV10 relaxation of a molecule in our DFT code, with the learned potential PET-MAD choosing the steps, 2 runs (2 to 5 atoms): 10 to 19 s each on 8 vCPUs (AMD EPYC).", "r²SCAN+rVV10 single point of a molecule in our DFT code, with a search for lower electronic states, 2 runs (2 to 5 atoms): 19 to 26 s each on 8 vCPUs (AMD EPYC, Intel Xeon).", "search for the step's paths with the learned potential PET-MAD and D3(BJ) (102 atoms): 2,850 s on 16 vCPUs (AMD EPYC).", "searches for saddles and their ends with a learned potential, and not DFT, 3 runs (102 atoms): 17 to 147 s each on one shared H100.", "turning groups about their bonds, with no energies: 2 s on 4 vCPUs (AMD EPYC).", "r²SCAN+rVV10 search for saddles and their ends in our DFT code, with the learned potential PET-MAD choosing the steps (102 atoms): 1,415 s on 16 vCPUs (Intel Xeon).", "rev-vdW-DF2 single point in our DFT code, with a search for lower electronic states, 2 runs (100 to 102 atoms): 44 to 45 s each on 16 vCPUs (AMD EPYC).", "RPBE single point in our DFT code, with a search for lower electronic states, 2 runs (100 to 102 atoms): 21 to 46 s each on 16 vCPUs (AMD EPYC).", "HSE06-D3(BJ) single point in our DFT code, with a search for lower electronic states, 2 runs (100 to 102 atoms): 141 to 154 s each on 16 vCPUs (AMD EPYC).", "ωB97M-V single point in our DFT code, with a search for lower electronic states, 2 runs (100 to 102 atoms): 341 to 1,334 s each on 16 vCPUs (AMD EPYC, Intel Xeon).", "rev-vdW-DF2 single point of a molecule in our DFT code, with a search for lower electronic states (2 atoms): 11 s on 8 vCPUs (AMD EPYC).", "RPBE single point of a molecule in our DFT code, with a search for lower electronic states (2 atoms): 5 s on 8 vCPUs (AMD EPYC).", "HSE06-D3(BJ) single point of a molecule in our DFT code, with a search for lower electronic states (2 atoms): 10 s on 8 vCPUs (AMD EPYC).", "ωB97M-V single point of a molecule in our DFT code, with a search for lower electronic states (2 atoms): 28 s on 8 vCPUs (AMD EPYC).", "rev-vdW-DF2 single points on 3 structures in our DFT code, with a search for lower electronic states (102 atoms): 192 s on 16 vCPUs (Intel Xeon).", "RPBE single points on 3 structures in our DFT code, with a search for lower electronic states (102 atoms): 128 s on 16 vCPUs (Intel Xeon).", "HSE06-D3(BJ) single points on 3 structures in our DFT code, with a search for lower electronic states (102 atoms): 856 s on 16 vCPUs (Intel Xeon).", "ωB97M-V single points on 3 structures in our DFT code, with a search for lower electronic states (102 atoms): 1,221 s on 16 vCPUs (AMD EPYC).", "r²SCAN+rVV10 force constants by finite differences in our DFT code, 4 runs (100 to 102 atoms): 261 to 745 s each on 16 vCPUs (AMD EPYC, Intel Xeon).", "r²SCAN+rVV10 force constants by finite differences in our DFT code (2 atoms): 21 s on 8 vCPUs (AMD EPYC).", "single points of a molecule or a capped cluster in HSE06-D3(BJ), ωB97M-V, r²SCAN+rVV10, in a triple-zeta basis, in our DFT code, 5 runs (2 to 13 atoms): 3 to 7 s each on 8 vCPUs (AMD EPYC).", "CCSD(T) of a molecule or a capped cluster in a triple-zeta basis, with MP2 in a quadruple-zeta one, in our DFT code, 3 runs (13 atoms): 28 to 49 s each on 16 vCPUs (AMD EPYC, Intel Xeon).", "CCSD(T) of a molecule or a capped cluster in a triple-zeta basis, with MP2 in a quadruple-zeta one, in our DFT code, 2 runs (2 to 11 atoms): 3 to 32 s each on 8 vCPUs (AMD EPYC)."]}